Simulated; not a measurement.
{"step": "NH3* + O* → NH2* + OH*", "face": "CoAl(110)", "about": "Part of a network of reactions for the thermal atomic layer deposition of CoAl on itself. The slab was cut from the crystal at rev-vdW-DF2's lattice (a = 2.839 Å), and is 6.2 Å thick, with its lowest 50% of atoms held and Al and Co outermost. It's the face that NiAl and RhAl have lowest in rev-vdW-DF2, and its surface energy is 5% above that of CoAl's own lowest, (210), at the middle of the film's range of chemical potentials. In rev-vdW-DF2's tests of this slab with Cl, CO and an adatom, a finer k-mesh than the energies' moved an energy of adsorption by up to 0.02 eV (0.8%), a wider cell (where the site was the same) by 0.006 eV (0.3%), and more held layers by 0.04 eV (1.9%), where the percentages are of those energies' mean size. The clean slab has no moment in rev-vdW-DF2, but r²SCAN+rVV10 has a magnetic state that is 41 meV an atom lower, which isn't used.", "method": "Plane-wave PAW DFT in our DFT code. rev-vdW-DF2 made the structures and vibrations, from starts that learned potentials proposed, and r²SCAN+rVV10, optB88-vdW and RPBE are single points on those structures. optB88-vdW is close kin to rev-vdW-DF2, so their agreement shows little, and RPBE has no dispersion, so it binds large fragments too weakly. A star marks what is adsorbed. Each fragment is alone in its cell on a clean face, where a film that grows is crowded and rough. Energies are electronic, with no zero-point energy unless they say so. The slab is Al32Co32, with its lowest 32 atoms held, in a cell of 0.91 nm² by 22.5 Å, with a dipole correction. Its k-mesh is 2×2 shifted for structures and 3×3 shifted for energies, which are extrapolated from a Gaussian smearing of 0.2 eV. Each energy had a search for lower electronic states. rev-vdW-DF2's also tested for a magnet, and the other methods have spin only where it found one. Wavenumbers are with the slab held still, so by the reduced mass the stretch of a bond to one of its atoms is too low, by up to about half where that atom is much the lighter. Reactants and products are each at their lowest found, and apart, from runs that aren't among those timed here. Atoms count as bonded within 1.22 times the sum of their covalent radii plus 0.1 Å, and hollows of different stacking aren't told apart.", "search": "The learned potential PET-MAD began 18 scans and 40 guesses with the bonds half made, and refined the lowest, which it also tried at 24 other places. Another learned potential climbed from 32 copies of the lowest tops. DFT tried 4 of the lowest paths, and a lower one may exist. Moves between sites and conformers are taken to be faster than the step. One calculator jumped between all these structures, which is the likely cause of any warning on its trajectory's energy.", "known_errors": ["Against 15 barriers of small molecules on Ru, Rh, Ir and NiAl, derived from measurements (three are those of functionals that match molecular beams, one of them RPBE), the mean absolute error was 0.41 eV (46% of the mean size) in rev-vdW-DF2, 0.50 (55%) in r²SCAN+rVV10, 0.35 (39%) in optB88-vdW and 0.16 (18%) in RPBE. On average rev-vdW-DF2 put the 7 from the gas 0.56 eV (77%) too low, the 5 splittings on the surface 0.29 eV (31%) too low and the 3 recombinations 0.28 eV (22%) too high. In rev-vdW-DF2, 29 differences between them of over 0.2 eV (0.87 on average) were 58% off, and 86% had the right sign. So rev-vdW-DF2 missed our pass mark (0.2 eV and 25%, with differences under 50% off and 85% right in sign). RPBE met it. Trends between faces are barely tested. No measured case had a halogen, a precursor or a large ligand, or was on Mo or a silicide.", "A random 162 steps were searched again on PET-MAD alone, about three times as hard and from another seed. In rev-vdW-DF2 its top was over 0.1 eV lower (about 14% of a typical barrier) in 24, and that much higher in 11. Only 10 of the lower ones were converged saddles that lead to the products, and those were at most 0.5 eV lower.", "As a test of the program alone, VASP made r²SCAN+rVV10 single points on the same structures for 1099 steps of smaller fragments without spin. Its barriers differed from our DFT code's by a mean 0.004 eV (0.6% of their mean size), and by at most 0.03."], "outcome": "The top is a saddle that was converged on DFT's forces, with a negative curvature along its mode. DFT relaxations from its two sides gave the structures before and after it. Those could stop at 0.05 eV/Å, so either may be a shelf and no true minimum.", "top_above_the_reactants_eV": {"rev-vdW-DF2": 0.9, "r²SCAN+rVV10": 0.92, "optB88-vdW": 0.94, "RPBE": 1.01, "range": "0.11 eV, 12% of their mean size (0.04 eV without RPBE)"}, "reaction_energy_eV": {"rev-vdW-DF2": 0.23, "r²SCAN+rVV10": 0.15, "optB88-vdW": 0.26, "RPBE": 0.39, "range": "0.24 eV, 93% of their mean size (0.11 eV without RPBE)", "signs": "agree"}, "rates": {"about": "By transition-state theory, at kT/h over the highest in free energy of the top and the two sides, with no tunnelling, diffusion or count of equivalent paths. Where two fragments meet, a constant is per site, and is to be multiplied by both coverages. The adsorbate's atoms vibrate harmonically on a rigid slab, with imaginary modes and those under 50 cm⁻¹ raised to that, which understates the entropy of what is loosely bound.", "°C": [200, 300, 400], "forward": {"rev-vdW-DF2_zero_point_change_to_the_top_eV": -0.14, "rev-vdW-DF2_prefactor_over_the_top_at_300_°C_per_s": "1.7e+12", "log10_rate_constant_per_s": {"rev-vdW-DF2": [4.1, 5.6, 6.6], "r²SCAN+rVV10": [3.9, 5.4, 6.4], "optB88-vdW": [3.7, 5.2, 6.2], "RPBE": [3.0, 4.6, 5.8], "range": [1.1, 1.0, 0.8], "range_without_RPBE": [0.4, 0.4, 0.4]}}, "backward": {"rev-vdW-DF2_zero_point_change_to_the_top_eV": -0.1, "rev-vdW-DF2_prefactor_over_the_top_at_300_°C_per_s": "9.9e+12", "log10_rate_constant_per_s": {"rev-vdW-DF2": [6.9, 8.0, 8.7], "r²SCAN+rVV10": [5.8, 7.1, 8.0], "optB88-vdW": [6.7, 7.8, 8.6], "RPBE": [7.5, 8.5, 9.2], "range": [1.7, 1.4, 1.2], "range_without_RPBE": [1.1, 0.9, 0.7]}}}, "in_rev-vdW-DF2": {"apart": {"NH3*": "N to 1 Co", "O*": "O to 2 Al and 1 Co", "NH2*": "N to 1 Al and 1 Co", "OH*": "O to 1 Al and 2 Co"}, "along_the_path": {"before": {"eV_against_the_top_on_the_structures_mesh": -1.1, "parting_N1–H2_Å": 1.03, "forming_H2–O5_Å": 2.15, "bonded": "N to 1 Co; O to 2 Al and 1 Co"}, "top": {"eV_against_the_top_on_the_structures_mesh": 0.0, "parting_N1–H2_Å": 1.58, "forming_H2–O5_Å": 1.07, "bonded": "N to 1 Al and 1 Co; O to 2 Al and 1 Co"}, "after": {"eV_against_the_top_on_the_structures_mesh": -0.62, "parting_N1–H2_Å": 2.92, "forming_H2–O5_Å": 0.98, "bonded": "N to 1 Al and 1 Co; O to 2 Al and 1 Co"}}, "at_the_top": {"bonds_to_the_slab_Å": {"N1–Co(s)": [2.02], "N1–Al(s)": [2.37], "O5–Al(s)": [1.92, 1.97], "O5–Co(s)": [2.0]}, "own_bonds_Å": {"N1–H3": 1.03, "N1–H4": 1.03, "H2–O5": 1.07}, "bader_charge_e": -1.42, "bader_charges_e": {"N1": -1.21, "H2": 0.58, "H3": 0.33, "H4": 0.35, "O5": -1.47}, "work_function_eV": {"clean": 5.0, "with_it": 4.49}, "d_band_centre_of_the_bonded_atoms_when_clean_eV": -0.72, "largest_move_of_a_slab_atom_Å": 0.15, "wavenumbers_cm-1": "482i 138 191 257 375 404 451 651 707 804 1115 1502 2089 3316 3395", "structure_Å": "N1 0.00 0.00 1.74; H2 1.20 1.02 1.80; H3 0.04 -0.89 2.26; H4 -0.64 0.60 2.28; O5 1.87 1.56 1.17; Al(s) 1.62 -0.02 0.02; Co(s) -0.87 0.01 -0.08; Al(s) 3.26 2.29 0.06; Co(s) 0.73 2.43 -0.22"}}, "notes_on_the_results": {"doubts": ["The minimum just before the top, with the reactants side by side, lies 0.20 eV below them apart, so the barrier from there is that much higher."]}, "run_times": ["a search for a fragment's poses with the learned potential PET-MAD (68 atoms): 87 s on 16 vCPUs (AMD EPYC).", "a search for a step's saddles with the learned potential PET-MAD (69 atoms): 519 s on 16 vCPUs (AMD EPYC).", "rev-vdW-DF2 search for a saddle and its ends in our DFT code, with the learned potential PET-MAD choosing the steps, 2 runs (69 atoms): 345 to 751 s each on 16 vCPUs (AMD EPYC).", "rev-vdW-DF2 relaxation of a slab in our DFT code (64 atoms): 17 s on 16 vCPUs (AMD EPYC).", "rev-vdW-DF2 single point on a slab in our DFT code, with a search for lower electronic states, 3 runs (64 to 69 atoms): 11 to 707 s each on 16 vCPUs (AMD EPYC).", "r²SCAN+rVV10 single point on a slab in our DFT code, with a search for lower electronic states, 2 runs (64 to 69 atoms): 62 to 138 s each on 16 vCPUs (AMD EPYC).", "optB88-vdW single point on a slab in our DFT code, with a search for lower electronic states, 2 runs (64 to 69 atoms): 23 to 36 s each on 16 vCPUs (AMD EPYC).", "RPBE single point on a slab in our DFT code, with a search for lower electronic states, 2 runs (64 to 69 atoms): 15 to 57 s each on 16 vCPUs (AMD EPYC, Intel Xeon).", "searches for saddles and their ends with a learned potential, and not DFT (69 atoms): 16 s on one shared H100.", "rev-vdW-DF2 force constants of an adsorbate by finite differences in our DFT code (69 atoms): 333 s on 16 vCPUs (AMD EPYC)."]}